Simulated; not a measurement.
{"formula": "Cu2InAlTe4", "space_group": "I-42m", "property": "point defect", "of": {"defect": "Sn on In's site"}, "method": {"name": "DD-RSH-CAM supercell at one k-point, with the atoms held where r²SCAN+rVV10 left them after a search in PBEsol, and corrected for its size", "program": "VASP 6.6.1, with our DFT code for the band gap and the permittivities, and pydefect 0.10.1 for the correction", "known_error": "Seventeen donors' levels were 0.19 eV from measured ones on average, but the six deeper than 0.1 eV were 0.4 off and the worst 1.7."}, "notes": ["Charges from +1 to −1 were calculated, in a supercell of 48 atoms whose images lie 11.4 Å apart. There, at one mean-value k-point, away from Γ, VASP relaxed ten defect structures with PBEsol, and then, with r²SCAN+rVV10, the best at each charge that the defect held. A relaxation stops, often at its first step in the second functional, once it is predicted to gain under 4 meV more in the first or 8 meV in the second, and that gain is counted. One that runs out of steps may have up to 50 meV left. The size correction (after Kumagai and Oba) uses a static permittivity of 11.5 to 12.0 by axis.", "Only the nearest neighbours are listed, so longer bonds may be left out.", "The remaining notes are on the crystal's structure and ground state.", "r²SCAN+rVV10 puts Cu's and Ag's filled d levels too high, so such a compound's gap is typically 0.6 to 1.1 eV too narrow, and can close.", "With spin–orbit coupling a gap in r²SCAN+rVV10 is usually too narrow, so it needn't be nearer the real one than the gap without."], "caution": "Some of these results are doubtful; see the notes after them.", "values": {"host_band_gap_eV": 1.48, "stable_charges": [1, 0, -1], "transition_levels": [{"charges": "+1/0", "above_valence_band_eV": 0.81, "below_conduction_band_eV": 0.66}, {"charges": "0/-1", "above_valence_band_eV": 1.16, "below_conduction_band_eV": 0.32}]}, "structure": {"cell": {"a": 6.1, "c": 12.197}, "sites": [["Cu", "4d", 0, 0.5, 0.25], ["In", "2a", 0, 0, 0], ["Al", "2b", 0, 0, 0.5], ["Te", "8i", 0.2372, 0.2372, 0.3638]], "relaxed_in": "r²SCAN+rVV10", "starting_structure": "a calculated one from the Alexandria database"}, "ground_state": {"method": "r²SCAN+rVV10", "program": "our DFT code", "energy_above_hull_meV_per_atom": 3, "magnetic_order": "none"}, "notes_on_the_results": {"notes": ["VASP then ran DD-RSH-CAM on three of the defect's structures and on the perfect cell, with the atoms held. Those are the states that were stable in r²SCAN or might become so, and the hybrid hasn't tested any other charge. The valence-band top is the perfect cell's highest level, moved by r²SCAN's step from its k-point to the true top, and the gap of 1.5 eV is DD-RSH-CAM's by our DFT code. These values leave out spin–orbit coupling, which narrows the ground state's gap by 0.16 eV. DD-RSH-CAM's share of exact exchange falls from 100% at short range to 10% at long range, which is the inverse of the crystal's electronic permittivity, and is half way between at 0.4 Å. In our tests DD-RSH-CAM gives Cu₂O its measured gap, but makes those of CuCl, CuBr and CuI 0.5 to 0.8 eV too wide.", "As the Fermi level rises through the gap, the defect's charge goes from +1 to 0, then −1. (+1/0) lies 0.81 eV above the valence-band top and 0.66 eV below the conduction-band bottom. (0/−1) lies 1.16 eV above the valence-band top and 0.32 eV below the conduction-band bottom.", "Counting from the valence-band top, the study from r²SCAN+rVV10's energies, in HSE06's gap of 1.2 eV, has (+1/0) at 0.65 eV; (0/−1) at 1.00 eV. That puts (+1/0) 0.54 eV and (0/−1) 0.19 eV below HSE06's conduction-band bottom.", "At a charge of +1, it has 4 Te at 2.82 Å, where In had 4 Te at 2.81 Å. At a charge of 0, with one unpaired electron and 83% of the atoms' spin on one Sn and four Te, it has 4 Te at 2.90 Å, where In had 4 Te at 2.81 Å. At a charge of −1, it has 4 Te at 3.01 Å, where In had 4 Te at 2.81 Å.", "Not every starting structure settled in the search for a distortion that traps an electron at a charge of +1, so a lower state at a charge of 0 may have been missed."]}, "run_times": {"this_property": ["Our DFT code, r²SCAN DFPT permittivity and Born charges with their ground state (8 atoms, 200 k-points, further k-points of its own for the field's response): 61 s on 16 vCPUs (AMD EPYC).", "Our DFT code, RPA@r²SCAN dielectric matrix at one q-point with its ground state (8 atoms, 4 k-points, 947 empty bands, 150 eV screening cutoff): 28 s on 16 vCPUs (AMD EPYC).", "Our DFT code, DD-RSH-CAM single point (8 atoms, 75 k-points): 55 s on 16 vCPUs (AMD EPYC).", "Our DFT code, DD-RSH-CAM's screened stand-in single point with band energies (8 atoms, 75 k-points, bands at 2 k-points): 86 s on 16 vCPUs (AMD EPYC).", "Our DFT code, r²SCAN single point, 2 runs (8 atoms): 9 s (75 k-points) and 13 s (200 k-points) on 4 vCPUs (AMD EPYC).", "Our DFT code, r²SCAN single point with band energies, 3 runs (8 atoms): from 9 s (5×5×5 k-mesh, bands at 7 k-points) to 28 s (5×5×5 k-mesh, bands at 70 k-points) on 4 vCPUs, summing to 46 s.", "Our DFT code, HSE06 single point with band energies (8 atoms, 75 k-points, bands at 2 k-points): 67 s on 16 vCPUs (AMD EPYC).", "Our DFT code, r²SCAN DFPT Γ-point phonons, permittivity and Born charges with their ground state (8 atoms, 200 k-points, further k-points of its own for the field's response): 75 s on 16 vCPUs (AMD EPYC).", "pydefect, finite-size charge corrections, 14 runs: 2 to 4 s each on 4 vCPUs (AMD EPYC), summing to 35 s.", "Its runs, timed or not, include those on the perfect crystal, and the semilocal search for the defect's structures."]}}